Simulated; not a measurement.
{"fragment": "O", "formula": "O", "covered_by": "CH3*, 6 in the cell, or 5.9 a nm²", "face": "Ru(0001)", "about": "Part of a network of reactions for the thermal atomic layer deposition of Ru on itself. The slab was cut from the crystal at rev-vdW-DF2's lattice (a = 2.711, c = 4.276 Å), and is 6.4 Å thick, with its lowest 50% of atoms held. In rev-vdW-DF2's tests of this slab with Cl, CO and an adatom, a finer k-mesh than the energies' moved an energy of adsorption by up to 0.01 eV (0.5%), a wider cell (where the site was the same) by 0.01 eV (0.6%), and more held layers by 0.07 eV (3.3%), where the percentages are of those energies' mean size.", "method": "Plane-wave PAW DFT in our DFT code. rev-vdW-DF2 made the structures and vibrations, from starts that learned potentials proposed, and r²SCAN+rVV10, optB88-vdW and RPBE are single points on those structures. optB88-vdW is close kin to rev-vdW-DF2, so their agreement shows little. RPBE has no dispersion, so it binds large fragments too weakly, to the slab and to each other. A star marks what is adsorbed. Energies are electronic, with no zero-point energy unless they say so. PET-MAD ran with D3 dispersion. The slab is Ru64, with its lowest 32 atoms held, in a cell of 1.02 nm² by 22.5 Å, with a dipole correction. Its k-mesh is 2×2 shifted for structures and 3×3 shifted for energies, which are extrapolated from a Gaussian smearing of 0.2 eV. Each energy had a search for lower electronic states. rev-vdW-DF2's also tested for a magnet, and the other methods have spin only where it found one. In a bond or a structure the slab's atoms are marked (s) and the layer's (l), and z is from the slab's highest atom under the layer alone. Atoms count as bonded within 1.22 times the sum of their covalent radii plus 0.1 Å, and hollows of different stacking aren't told apart. Wavenumbers are with the slab held still, so by the reduced mass the stretch of a bond to one of its atoms is too low, by up to about half where that atom is much the lighter. The layer is held still too, so the stretch of a heavy atom's bond to one of its light atoms can be several times too low. The layer's copies are spectators, and whatever the equation names is added to them. Every structure has that same count, which stay whole on the slab but are arranged anew, and its energy is taken against the layer alone, as its own search arranged it, which needn't be the lowest way. What is added can squeeze the spectators into the rest of a small cell, which can cost more than on a wide face at this coverage. Only a metal atom that is added, bare or in a complex, may bond to spectators, and not if one of its ligands is their like. Any other bond to one counts as another species, and so as another step. Whether such a layer would form, or last at a process's temperature, isn't tested here.", "the_layer_alone_in_rev-vdW-DF2": {"copies_by_their_bonds": {"C to 3 Ru": 4, "C to 2 Ru": 2}}, "known_errors": ["Against 9 binding energies of H, O and small molecules on Ru, Rh and Ir, derived from measurements, the mean absolute error was 0.33 eV (29% of the mean size) in rev-vdW-DF2, 0.49 (43%) in r²SCAN+rVV10, 0.33 (29%) in optB88-vdW and 0.29 (25%) in RPBE. In rev-vdW-DF2, all of them were too strong. RPBE's error is mostly that of NH₃ and two alkanes, which it binds too weakly or not at all. In rev-vdW-DF2, 7 differences between them of over 0.2 eV (0.61 on average) were 25% off, and 100% had the right sign. So rev-vdW-DF2 missed our pass mark (0.2 eV and 25%, with differences under 50% off and 85% right in sign). Trends between faces are barely tested. No measured case had a halogen, a precursor or a large ligand, or was on Mo or a compound.", "That check is of clean faces. Among spectators only two values were checked, water's binding among O on Ru and CO's barrier to burning among O on Rh (with 0.44 of a layer, against the measured 0.5), and the mean absolute error was 0.18 eV (20% of the mean size) in rev-vdW-DF2, 0.33 (37%) in r²SCAN+rVV10, 0.18 (21%) in optB88-vdW and 0.27 (30%) in RPBE. These are too few for a pass.", "A lower arrangement may exist. A fragment that is no step's reactant has seldom had such a start.", "Of 161 random states and tops on covered faces, a search twice as long from another seed found one lower by over 0.1 eV for 29 (18%), by 1.12 eV at most, and only a higher one for 25. It found one for 1 of the 2 that had none.", "In 14 random cases with no spin in the narrower cells, VASP's r²SCAN+rVV10 gave the saddles' heights over their two ends within 0.008 eV of this program's on average (1.0% of their mean size), and 0.04 eV at worst."], "search": "The learned potential PET-MAD relaxed 72 starts, and then 32 changes to the lowest. Some were set aside, as a spectator broke up (16 starts). Another learned potential relaxed the lowest again. DFT relaxed 4 of the proposed structures.", "reaction": "H2O(g) → O* + H2(g)", "its_energy_eV": {"covered": {"rev-vdW-DF2": -0.38, "r²SCAN+rVV10": -0.36, "optB88-vdW": -0.55, "RPBE": -0.02, "range": "0.53 eV, 162% of their mean size (0.19 eV without RPBE)", "signs": "too near zero to tell"}, "clean": {"rev-vdW-DF2": -0.63, "r²SCAN+rVV10": -0.72, "optB88-vdW": -0.68, "RPBE": -0.18}}, "rise_from_the_clean_face_eV": {"rev-vdW-DF2": 0.25, "r²SCAN+rVV10": 0.36, "optB88-vdW": 0.13, "RPBE": 0.16, "range": "0.23 eV, 102% of their mean size (0.23 eV without RPBE)", "signs": "agree"}, "in_rev-vdW-DF2": {"bonded": "O to 3 Ru", "bonded_on_the_clean_face": "O to 3 Ru", "bonds_to_the_slab_Å": {"O1–Ru(s)": [1.98, 2.0, 2.05]}, "bader_charge_e": -0.88, "work_function_eV": {"the_layer_alone": 3.84, "with_it": 4.21}, "wavenumbers_cm-1": "361 380 466", "to_the_nearest_spectators_Å": ["O1–H(l) 2.55", "O1–H(l) 2.63", "O1–H(l) 3.50"], "structure_Å": "O1 0.00 0.00 1.20; Ru(s) 1.46 -0.84 0.04; Ru(s) 0.03 1.58 -0.02; Ru(s) -1.35 -0.82 0.00; H(l) 1.80 1.26 2.50; H(l) 2.03 -1.18 2.40; H(l) -3.15 1.25 2.10"}, "run_times": ["a search for a fragment's layers with the learned potential PET-MAD (120 atoms): 2,572 s on 16 vCPUs (AMD EPYC).", "anneals by molecular dynamics, and relaxations with a learned potential, and not DFT (88 atoms): 100 s on one shared H100.", "relaxations with a learned potential, and not DFT, 2 runs (88 to 89 atoms): 2 s each on one shared H100.", "rev-vdW-DF2 relaxation of a slab in our DFT code, 8 runs (88 to 89 atoms): 51 to 123 s each on 16 vCPUs (AMD EPYC, Intel Xeon).", "rev-vdW-DF2 single point on a slab in our DFT code, with a search for lower electronic states, 3 runs (88 to 89 atoms): 33 to 294 s each on 16 vCPUs (AMD EPYC).", "a search for a fragment's poses with the learned potential PET-MAD (65 atoms): 27 s on 16 vCPUs (AMD EPYC).", "a search for a fragment's poses among spectators with the learned potential PET-MAD (89 atoms): 212 s on 16 vCPUs (AMD EPYC).", "r²SCAN+rVV10 single point on a slab in our DFT code, with a search for lower electronic states, 2 runs (88 to 89 atoms): 124 to 243 s each on 16 vCPUs (AMD EPYC).", "optB88-vdW single point on a slab in our DFT code, with a search for lower electronic states, 2 runs (88 to 89 atoms): 43 to 58 s each on 16 vCPUs (AMD EPYC).", "RPBE single point on a slab in our DFT code, with a search for lower electronic states, 2 runs (88 to 89 atoms): 45 to 67 s each on 16 vCPUs (AMD EPYC).", "rev-vdW-DF2 force constants of an adsorbate by finite differences in our DFT code (89 atoms): 82 s on 16 vCPUs (AMD EPYC)."]}